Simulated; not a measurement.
{"formula": "LaScPd2Zn2", "space_group": "P-3m1", "property": "plasma frequency and Fermi velocity", "method": {"name": "r²SCAN", "program": "The DFT code and BoltzTraP2 26.3.1", "known_error": "In our tests on 28 metals, its plasma frequencies missed the measured ones by 13% in the median and were mostly too high, most of all in the magnets Fe and FeSn, at 1.7 and 2.6 times the measured."}, "notes": ["BoltzTraP2 interpolated the bands from 523 irreducible k-points. The sums over the Fermi surface are at 300 K, without spin–orbit coupling. The plasma frequency is Drude's, unscreened. All electrons are taken to have one mean free path λ, which isn't calculated. Correlations that make electrons heavier are left out."], "values": {"plasma_frequency_eV": 4.35, "rms_fermi_velocity_1e5_m_per_s": 4.35, "resistivity_times_mean_free_path_1e-16_ohm_m2": 12.1, "lowest_plasma_frequency_eV": 3.53, "highest_plasma_frequency_eV": 4.71, "resistivity_times_mean_free_path_along_best_axis_1e-16_ohm_m2": 10.3, "resistivity_times_mean_free_path_along_worst_axis_1e-16_ohm_m2": 18.8}, "structure": {"cell": {"a": 4.443, "c": 6.955}, "sites": [["La", "1a", 0, 0, 0], ["Sc", "1b", 0, 0, 0.5], ["Pd", "2d", "1/3", "2/3", 0.3012], ["Zn", "2d", "1/3", "2/3", 0.6981]], "relaxed_in": "r²SCAN", "starting_structure": "a calculated one from the Alexandria database"}, "ground_state": {"method": "r²SCAN", "program": "dft", "energy_above_hull_meV_per_atom": 27, "magnetic_order": "none"}, "notes_on_the_results": {"notes": ["The plasma frequency is 4.71 eV in the ab plane and 3.53 along c, with a root mean square of 4.35. On their own k-mesh, these sums have 0.76 states per eV and atom at the Fermi level.", "The resistivity times λ is 10.3 × 10⁻¹⁶ Ω m² in the ab plane and 18.8 along c, with a harmonic mean of 12.1."]}, "run_times": {"this_property": ["r²SCAN single point with band energies, 2 runs (6 atoms, 450 k-points): 14 s (bands at 82 k-points) and 26 s (bands at 238 k-points) on 4 vCPUs (AMD EPYC).", "r²SCAN single point with band energies, 3 runs (6 atoms, 450 k-points): from 10 s (bands at 523 k-points) to 12 s (bands at 320 k-points) on 16 vCPUs (AMD EPYC), summing to 34 s.", "BoltzTraP2, band interpolation and Boltzmann transport, 3 runs (6 atoms, 5 bands): from 4 s (82 irreducible k-points) to 6 s (523 irreducible k-points) on 4 vCPUs (AMD EPYC), summing to 14 s.", "Together these used 13 vCPU-minutes."]}}